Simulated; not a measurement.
{"formula": "Ag2MgSiS4", "space_group": "I-42m", "property": "orbital make-up of the electronic states", "method": {"name": "r²SCAN, with Löwdin's projections of the states", "program": "our DFT code", "known_error": "In our tests on 61 crystals, our DFT code and VASP agreed within 0.05 eV on a centre and 1 point on a share nine times in ten, but another choice of orbitals often changes a share by 10 to 60% of itself, and typically moves a centre by 0.1 eV, or by 0.3 for an early metal's d and 0.7 for a metal's p."}, "notes": ["Our DFT code projects the states on free atoms' orbitals, made orthogonal by Löwdin's method, and our own script averages over energy, so counts and shares are approximate.", "A shell's centre is the mean energy of the middle 80% of its filled states, over all its element's atoms, and its marks are the means around their 10% and 90% points. Its count includes its share of the bonds, so a formally empty shell has one too.", "Energies are from the valence-band top, and states are counted down to −12 eV, or −17 for Si 3p and S 3p. A shell may have gaps between its marks, so its centre is a mean and needn't be a level. Weight in a distant band can pull a mark far out, and the centre too.", "The shares of the highest filled and the lowest empty state are means over any states that are degenerate with them. Those within 0.3 eV can differ, since a flatter band nearby can outweigh that state.", "The remaining notes are on the crystal's structure and ground state.", "r²SCAN puts Cu's and Ag's filled d levels too high, so such a compound's gap is typically 0.6 to 1.1 eV too narrow, and can close."], "caution": "Some of these results are doubtful; see the notes after them.", "structure": {"cell": {"a": 5.467, "c": 11.603}, "sites": [["Ag", "4d", 0, 0.5, 0.25], ["Mg", "2a", 0, 0, 0], ["Si", "2b", 0, 0, 0.5], ["S", "8i", 0.2238, 0.2238, 0.3916]], "relaxed_in": "r²SCAN", "starting_structure": "a calculated one, made by putting other elements into a structure from the Materials Project or the Crystallography Open Database and relaxing it with the learned potential PET-OMat"}, "values": {"filled_shells": {"Ag 4d": {"electrons_per_atom": 9.8, "centre_eV": -3.03, "lower_mark_eV": -4.3, "upper_mark_eV": -1.2}, "Si 3p": {"electrons_per_atom": 2.2, "centre_eV": null, "lower_mark_eV": null, "upper_mark_eV": -2.7}, "S 3p": {"electrons_per_atom": 5.0, "centre_eV": -3.15, "lower_mark_eV": -5.7, "upper_mark_eV": -0.6}}, "shares_within_0.3_eV_of_the_valence_band_top_percent": {"S 3p": 68, "Ag 4d": 28, "Si 3p": 1, "the rest": 3}, "shares_within_0.3_eV_of_the_conduction_band_bottom_percent": {"S 3p": 8, "Ag 4d": 1, "the rest": 91}, "shares_of_the_highest_filled_state_percent": {"S 3p": 74, "Ag 4d": 25, "the rest": 1}, "shares_of_the_lowest_empty_state_percent": {"S 3p": 3, "Ag 4d": 1, "the rest": 97}}, "ground_state": {"method": "r²SCAN", "program": "our DFT code", "energy_above_hull_meV_per_atom": 29, "magnetic_order": "none"}, "notes_on_the_results": {"notes": ["Part of Si 3p lies far down, among the s bands, which pull its lower mark down to −13.1 eV, and can pull its centre too, which comes out at −7.39 eV, so neither is given as a value.", "The rest of the states lies in shells that aren't named, such as most elements' outer s, or in no orbital, as between the atoms. At the conduction-band bottom it is so large that the named shells are a poor description. Most metals' empty p shells aren't projected on, so their neighbours' counts and shares take in part of that weight."]}, "run_times": {"this_property": ["Our DFT code, r²SCAN single point with density of states (8 atoms, 5×5×5 k-mesh, 11×11×11 k-mesh for the density of states): 10 s on 16 vCPUs (AMD EPYC)."]}}